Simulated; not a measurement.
{"material": "amorphous Ta₁O₁.₅₂N₀.₆₅ on 4H-SiC", "family": "amorphous insulators on GaN and silicon carbide", "design": {"channel": "4H-SiC", "host": "Ta", "guest": null, "share": 0.3, "nitrogen": 0.3}, "what": "one periodic stack of amorphous Ta₁O₁.₅₂N₀.₆₅ and 4H-SiC(0001), with two interfaces", "formula": "Ta30C120H24N22O54Si120", "method": "Quenched from the melt with the learned potential PET-MAD, and partly relaxed in r²SCAN with the channel's inner planes held. The barriers use this stack's line-up, HSE06 edges for the channel, and dielectric-dependent PBE0 edges for the vibrating glass. The channel is two mirrored halves, whose backs are capped with hydrogen and face each other across a gap.", "check_against_measurements": {"summary": "Barriers for holes were compared with 18 photoemission values from three groups, mostly of simple oxides on GaN. A change of insulator within one group's values was 0.63 eV off, against 1.03 eV for predicting no change, but among the metal oxides alone it was hardly better than predicting no change. Barriers for electrons failed the same check (1.6 eV off, no better than no change), and oxynitrides, the interface's own dipole and the other properties are unchecked.", "properties": {"barrier for holes": {"bar": "missed, with an error in a change of 0.63 eV, where 0.5 was allowed and predicting no change gives 1.03", "least_change_taken_as_resolved": "0.65 eV"}}, "failed": {"barrier for electrons": "an error in a change of 1.63 eV, against a bar of 0.50 and 1.60 for predicting no change"}}, "known_limit": "Against 12 measured cases on GaN and SiC, ten of this method's conduction edges were within about 0.8 eV, as often high as low. MgO's was about 3 eV too low, and that of an oxide of Al and Ti 1.5 eV too high. So a change in the barrier for electrons between insulators was no better than predicting none.", "caveats": ["By our own rule, a cell is partly crystallised if its cations' strongest Bragg peak is over half a perfect crystal's. Glassy ones have 0.15 to 0.4 of it, and some lie between.", "The hybrid's gaps of these glasses can miss those of real films by about 2 eV either way. Silica's is 9.9 eV against a measured 8.9 (Afanas'ev and Stesmans, 2000), and MgO's barriers on GaN are 2.3 eV for holes and 0.1 for electrons, against a measured 1.2 and 2.8 (Supardan and colleagues, 2019)."], "quench_ps": 13.8, "partly_crystallised": false, "strongest_bragg_peak_of_the_cations": 0.493, "barriers_ev": {"electrons": -0.551, "holes": 1.226}, "r2scan_gap_at_one_k_point_ev": 1.933, "largest_force_left_ev_angstrom": 0.075, "structure_from_learned_potential": {"lattice_angstrom": [[9.228, 5.328, 0.0], [-9.228, 5.328, 0.0], [0.0, 0.0, 45.137]], "sites_fractional": [["Si", 0.0037, 0.5043, 0.6081], ["Si", 0.167, 0.8379, 0.6079], ["Si", 0.9997, 0.0034, 0.6072], ["Si", 0.1652, 0.3356, 0.6068], ["Si", 0.3321, 0.6681, 0.6071], ["Si", 0.3322, 0.1677, 0.6082], ["Si", 0.4985, 0.4987, 0.6071], ["Si", 0.6685, 0.8366, 0.6072], ["Si", 0.5003, 0.0002, 0.6063], ["Si", 0.6679, 0.3371, 0.6076], ["Si", 0.8322, 0.6672, 0.6087], ["Si", 0.833, 0.1698, 0.6074], ["C", 0.1673, 0.6713, 0.5934], ["C", 0.3337, 0.0021, 0.5936], ["C", 0.166, 0.1684, 0.5932], ["C", 0.3334, 0.5014, 0.5933], ["C", 0.5006, 0.833, 0.5932], ["C", 0.4996, 0.3332, 0.5934], ["C", 0.6658, 0.6674, 0.594], ["C", 0.8338, 0.0026, 0.593], ["C", 0.6666, 0.1695, 0.5935], ["C", 0.8357, 0.5031, 0.5941], ["C", 0.9985, 0.8349, 0.5941], ["C", 0.9994, 0.3362, 0.5932], ["Si", 0.1666, 0.6677, 0.5516], ["Si", 0.3332, 0.0004, 0.5516], ["Si", 0.1664, 0.1668, 0.5515], ["Si", 0.3333, 0.5001, 0.5514], ["Si", 0.5, 0.8329, 0.5514], ["Si", 0.4997, 0.3329, 0.5516], ["Si", 0.6665, 0.6667, 0.5517], ["Si", 0.8336, 0.0006, 0.5514], ["Si", 0.6667, 0.1675, 0.5515], ["Si", 0.834, 0.5008, 0.5519], ["Si", 0.9995, 0.8333, 0.5518], ["Si", 0.9998, 0.3338, 0.5515], ["C", 0.1667, 0.5, 0.5375], ["C", 0.3333, 0.8333, 0.5375], ["C", 0.1667, 1.0, 0.5375], ["C", 0.3333, 0.3333, 0.5375], ["C", 0.5, 0.6667, 0.5375], ["C", 0.5, 0.1667, 0.5375], ["C", 0.6667, 0.5, 0.5375], ["C", 0.8333, 0.8333, 0.5375], ["C", 0.6667, 1.0, 0.5375], ["C", 0.8333, 0.3333, 0.5375], ["C", 0.0, 0.6667, 0.5375], ["C", 0.0, 0.1667, 0.5375], ["Si", 0.1667, 0.5, 0.4956], ["Si", 0.3333, 0.8333, 0.4956], ["Si", 0.1667, 1.0, 0.4956], ["Si", 0.3333, 0.3333, 0.4956], ["Si", 0.5, 0.6667, 0.4956], ["Si", 0.5, 0.1667, 0.4956], ["Si", 0.6667, 0.5, 0.4956], ["Si", 0.8333, 0.8333, 0.4956], ["Si", 0.6667, 1.0, 0.4956], ["Si", 0.8333, 0.3333, 0.4956], ["Si", 0.0, 0.6667, 0.4956], ["Si", 0.0, 0.1667, 0.4956], ["C", 0.1667, 0.6667, 0.4816], ["C", 0.3333, 0.0, 0.4816], ["C", 0.1667, 0.1667, 0.4816], ["C", 0.3333, 0.5, 0.4816], ["C", 0.5, 0.8333, 0.4816], ["C", 0.5, 0.3333, 0.4816], ["C", 0.6667, 0.6667, 0.4816], ["C", 0.8333, 0.0, 0.4816], ["C", 0.6667, 0.1667, 0.4816], ["C", 0.8333, 0.5, 0.4816], ["C", 0.0, 0.8333, 0.4816], ["C", 0.0, 0.3333, 0.4816], ["Si", 0.1667, 0.6667, 0.4398], ["Si", 0.3333, 0.0, 0.4398], ["Si", 0.1667, 0.1667, 0.4398], ["Si", 0.3333, 0.5, 0.4398], ["Si", 0.5, 0.8333, 0.4398], ["Si", 0.5, 0.3333, 0.4398], ["Si", 0.6667, 0.6667, 0.4398], ["Si", 0.8333, 0.0, 0.4398], ["Si", 0.6667, 0.1667, 0.4398], ["Si", 0.8333, 0.5, 0.4398], ["Si", 0.0, 0.8333, 0.4398], ["Si", 0.0, 0.3333, 0.4398], ["C", 1.0, 0.5, 0.426], ["C", 0.1667, 0.8333, 0.426], ["C", 0.0, 0.0, 0.426], ["C", 0.1667, 0.3333, 0.426], ["C", 0.3333, 0.6667, 0.426], ["C", 0.3333, 0.1667, 0.426], ["C", 0.5, 0.5, 0.426], ["C", 0.6667, 0.8333, 0.426], ["C", 0.5, 1.0, 0.426], ["C", 0.6667, 0.3333, 0.426], ["C", 0.8333, 0.6667, 0.426], ["C", 0.8333, 0.1667, 0.426], ["Si", 1.0, 0.5, 0.384], ["Si", 0.1667, 0.8333, 0.384], ["Si", 0.0, 0.0, 0.384], ["Si", 0.1667, 0.3333, 0.384], ["Si", 0.3333, 0.6667, 0.384], ["Si", 0.3333, 0.1667, 0.384], ["Si", 0.5, 0.5, 0.384], ["Si", 0.6667, 0.8333, 0.384], ["Si", 0.5, 1.0, 0.384], ["Si", 0.6667, 0.3333, 0.384], ["Si", 0.8333, 0.6667, 0.384], ["Si", 0.8333, 0.1667, 0.384], ["C", 0.1667, 0.6667, 0.37], ["C", 0.3333, 0.0, 0.37], ["C", 0.1667, 0.1667, 0.37], ["C", 0.3333, 0.5, 0.37], ["C", 0.5, 0.8333, 0.37], ["C", 0.5, 0.3333, 0.37], ["C", 0.6667, 0.6667, 0.37], ["C", 0.8333, 0.0, 0.37], ["C", 0.6667, 0.1667, 0.37], ["C", 0.8333, 0.5, 0.37], ["C", 0.0, 0.8333, 0.37], ["C", 0.0, 0.3333, 0.37], ["H", 0.1667, 0.6667, 0.3463], ["H", 0.3333, 0.0, 0.3463], ["H", 0.1667, 0.1667, 0.3463], ["H", 0.3333, 0.5, 0.3463], ["H", 0.5, 0.8333, 0.3463], ["H", 0.5, 0.3333, 0.3463], ["H", 0.6667, 0.6667, 0.3463], ["H", 0.8333, 0.0, 0.3463], ["H", 0.6667, 0.1667, 0.3463], ["H", 0.8333, 0.5, 0.3463], ["H", 0.0, 0.8333, 0.3463], ["H", 0.0, 0.3333, 0.3463], ["Si", 0.0001, 0.5064, 0.0003], ["Si", 0.1704, 0.8404, 0.9985], ["Si", 0.9999, 0.003, 0.0002], ["Si", 0.1703, 0.3376, 0.0007], ["Si", 0.3337, 0.6689, 0.0007], ["Si", 0.3334, 0.1687, 0.9983], ["Si", 0.5014, 0.5059, 0.0009], ["Si", 0.6686, 0.8375, 0.9998], ["Si", 0.4987, 0.0022, 0.001], ["Si", 0.6661, 0.3364, 0.0007], ["Si", 0.8329, 0.6695, 0.9988], ["Si", 0.8326, 0.1672, 0.9998], ["C", 0.1674, 0.6714, 0.0135], ["C", 0.3341, 0.0038, 0.0142], ["C", 0.167, 0.1691, 0.0135], ["C", 0.3344, 0.5032, 0.015], ["C", 0.5009, 0.836, 0.0142], ["C", 0.4994, 0.337, 0.0134], ["C", 0.6676, 0.6706, 0.0141], ["C", 0.8339, 0.0026, 0.0146], ["C", 0.667, 0.1692, 0.0137], ["C", 0.8331, 0.5028, 0.014], ["C", 0.0016, 0.8361, 0.0129], ["C", 0.0005, 0.3369, 0.0127], ["Si", 0.1668, 0.6679, 0.0555], ["Si", 0.3331, 0.0005, 0.0556], ["Si", 0.1669, 0.1668, 0.0555], ["Si", 0.3338, 0.5006, 0.0562], ["Si", 0.5002, 0.8336, 0.0558], ["Si", 0.4996, 0.3338, 0.0555], ["Si", 0.6669, 0.6675, 0.0557], ["Si", 0.8333, 0.0002, 0.0559], ["Si", 0.6666, 0.1668, 0.0557], ["Si", 0.8333, 0.5007, 0.0557], ["Si", 0.0004, 0.8338, 0.0551], ["Si", 1.0, 0.3338, 0.0554], ["C", 0.1667, 0.5, 0.0696], ["C", 0.3333, 0.8333, 0.0696], ["C", 0.1667, 1.0, 0.0696], ["C", 0.3333, 0.3333, 0.0696], ["C", 0.5, 0.6667, 0.0696], ["C", 0.5, 0.1667, 0.0696], ["C", 0.6667, 0.5, 0.0696], ["C", 0.8333, 0.8333, 0.0696], ["C", 0.6667, 1.0, 0.0696], ["C", 0.8333, 0.3333, 0.0696], ["C", 0.0, 0.6667, 0.0696], ["C", 0.0, 0.1667, 0.0696], ["Si", 0.1667, 0.5, 0.1116], ["Si", 0.3333, 0.8333, 0.1116], ["Si", 0.1667, 1.0, 0.1116], ["Si", 0.3333, 0.3333, 0.1116], ["Si", 0.5, 0.6667, 0.1116], ["Si", 0.5, 0.1667, 0.1116], ["Si", 0.6667, 0.5, 0.1116], ["Si", 0.8333, 0.8333, 0.1116], ["Si", 0.6667, 1.0, 0.1116], ["Si", 0.8333, 0.3333, 0.1116], ["Si", 0.0, 0.6667, 0.1116], ["Si", 0.0, 0.1667, 0.1116], ["C", 0.1667, 0.6667, 0.1255], ["C", 0.3333, 0.0, 0.1255], ["C", 0.1667, 0.1667, 0.1255], ["C", 0.3333, 0.5, 0.1255], ["C", 0.5, 0.8333, 0.1255], ["C", 0.5, 0.3333, 0.1255], ["C", 0.6667, 0.6667, 0.1255], ["C", 0.8333, 0.0, 0.1255], ["C", 0.6667, 0.1667, 0.1255], ["C", 0.8333, 0.5, 0.1255], ["C", 0.0, 0.8333, 0.1255], ["C", 0.0, 0.3333, 0.1255], ["Si", 0.1667, 0.6667, 0.1674], ["Si", 0.3333, 0.0, 0.1674], ["Si", 0.1667, 0.1667, 0.1674], ["Si", 0.3333, 0.5, 0.1674], ["Si", 0.5, 0.8333, 0.1674], ["Si", 0.5, 0.3333, 0.1674], ["Si", 0.6667, 0.6667, 0.1674], ["Si", 0.8333, 0.0, 0.1674], ["Si", 0.6667, 0.1667, 0.1674], ["Si", 0.8333, 0.5, 0.1674], ["Si", 0.0, 0.8333, 0.1674], ["Si", 0.0, 0.3333, 0.1674], ["C", 1.0, 0.5, 0.1812], ["C", 0.1667, 0.8333, 0.1812], ["C", 0.0, 0.0, 0.1812], ["C", 0.1667, 0.3333, 0.1812], ["C", 0.3333, 0.6667, 0.1812], ["C", 0.3333, 0.1667, 0.1812], ["C", 0.5, 0.5, 0.1812], ["C", 0.6667, 0.8333, 0.1812], ["C", 0.5, 1.0, 0.1812], ["C", 0.6667, 0.3333, 0.1812], ["C", 0.8333, 0.6667, 0.1812], ["C", 0.8333, 0.1667, 0.1812], ["Si", 1.0, 0.5, 0.2231], ["Si", 0.1667, 0.8333, 0.2231], ["Si", 0.0, 0.0, 0.2231], ["Si", 0.1667, 0.3333, 0.2231], ["Si", 0.3333, 0.6667, 0.2231], ["Si", 0.3333, 0.1667, 0.2231], ["Si", 0.5, 0.5, 0.2231], ["Si", 0.6667, 0.8333, 0.2231], ["Si", 0.5, 1.0, 0.2231], ["Si", 0.6667, 0.3333, 0.2231], ["Si", 0.8333, 0.6667, 0.2231], ["Si", 0.8333, 0.1667, 0.2231], ["C", 0.1667, 0.6667, 0.2371], ["C", 0.3333, 0.0, 0.2371], ["C", 0.1667, 0.1667, 0.2371], ["C", 0.3333, 0.5, 0.2371], ["C", 0.5, 0.8333, 0.2371], ["C", 0.5, 0.3333, 0.2371], ["C", 0.6667, 0.6667, 0.2371], ["C", 0.8333, 0.0, 0.2371], ["C", 0.6667, 0.1667, 0.2371], ["C", 0.8333, 0.5, 0.2371], ["C", 0.0, 0.8333, 0.2371], ["C", 0.0, 0.3333, 0.2371], ["H", 0.1667, 0.6667, 0.2608], ["H", 0.3333, 0.0, 0.2608], ["H", 0.1667, 0.1667, 0.2608], ["H", 0.3333, 0.5, 0.2608], ["H", 0.5, 0.8333, 0.2608], ["H", 0.5, 0.3333, 0.2608], ["H", 0.6667, 0.6667, 0.2608], ["H", 0.8333, 0.0, 0.2608], ["H", 0.6667, 0.1667, 0.2608], ["H", 0.8333, 0.5, 0.2608], ["H", 0.0, 0.8333, 0.2608], ["H", 0.0, 0.3333, 0.2608], ["O", 0.9862, 0.0089, 0.9636], ["O", 0.1589, 0.7465, 0.8565], ["Ta", 0.7614, 0.8783, 0.7823], ["O", 0.5572, 0.8698, 0.7953], ["N", 0.4815, 0.1354, 0.8069], ["O", 0.0124, 0.6992, 0.9052], ["O", 0.4891, 0.9895, 0.9643], ["O", 0.4278, 0.5098, 0.8114], ["Ta", 0.6352, 0.3322, 0.9236], ["O", 0.0499, 0.3932, 0.812], ["O", 0.1616, 0.1777, 0.6902], ["N", 0.8075, 0.8478, 0.9083], ["N", 0.6684, 0.506, 0.7791], ["Ta", 0.4529, 0.4196, 0.773], ["O", 0.1688, 0.9887, 0.9029], ["O", 0.4531, 0.2873, 0.7454], ["O", 0.6185, 0.1506, 0.6909], ["O", 0.4827, 0.1553, 0.9111], ["N", 0.2485, 0.9445, 0.7741], ["O", 0.2822, 0.674, 0.8155], ["N", 0.3412, 0.6672, 0.9626], ["O", 0.5087, 0.7427, 0.8602], ["O", 0.6615, 0.3317, 0.9646], ["Ta", 0.4444, 0.9576, 0.7756], ["Ta", 0.8452, 0.0101, 0.9388], ["N", 0.0067, 0.6708, 0.7478], ["O", 0.7738, 0.2462, 0.8272], ["N", 0.6664, 0.6586, 0.6951], ["N", 0.6748, 0.8474, 0.9613], ["N", 0.5506, 0.0905, 0.7478], ["Ta", 0.8032, 0.6502, 0.8171], ["O", 0.6808, 0.4521, 0.8337], ["O", 0.2826, 0.2474, 0.7915], ["Ta", 0.9158, 0.1821, 0.8244], ["O", 0.168, 0.9951, 0.8397], ["O", 0.6763, 0.3575, 0.6437], ["O", 0.1778, 0.6825, 0.6985], ["O", 0.9978, 0.0032, 0.6445], ["N", 0.3132, 0.1631, 0.6459], ["Ta", 0.1807, 0.0038, 0.6714], ["O", 0.1677, 0.8587, 0.6443], ["O", 0.4926, 0.676, 0.9174], ["O", 0.4875, 0.3339, 0.6904], ["O", 0.969, 0.1793, 0.9111], ["Ta", 0.5171, 0.6821, 0.7145], ["Ta", 0.8178, 0.5098, 0.7484], ["O", 0.9513, 0.5954, 0.8133], ["Ta", 0.6912, 0.887, 0.8796], ["O", 0.8328, 0.0117, 0.6902], ["O", 0.3481, 0.8594, 0.9151], ["O", 0.8915, 0.757, 0.8529], ["O", 0.0491, 0.4594, 0.8686], ["O", 0.1959, 0.359, 0.9647], ["Ta", 0.6426, 0.0057, 0.6719], ["O", 0.4912, 0.4817, 0.6436], ["N", 0.3396, 0.5167, 0.6929], ["N", 0.8161, 0.6642, 0.9618], ["N", 0.8049, 0.0275, 0.8533], ["Ta", 0.0793, 0.8496, 0.8713], ["N", 0.8342, 0.166, 0.6452], ["O", 0.0885, 0.2345, 0.8512], ["O", 0.6545, 0.982, 0.9115], ["O", 0.8295, 0.3821, 0.9113], ["O", 0.497, 0.5194, 0.9636], ["Ta", 0.6891, 0.668, 0.9346], ["O", 0.1587, 0.5024, 0.9178], ["Ta", 0.6727, 0.3138, 0.8055], ["O", 0.3174, 0.6594, 0.6431], ["O", 0.4322, 0.5522, 0.7512], ["Ta", 0.4825, 0.1635, 0.7166], ["Ta", 0.0045, 0.5415, 0.9227], ["O", 0.83, 0.1538, 0.9636], ["Ta", 0.176, 0.5419, 0.6729], ["N", 0.7646, 0.4569, 0.7085], ["Ta", 0.4679, 0.6934, 0.8206], ["Ta", 0.8184, 0.8172, 0.6726], ["Ta", 0.0913, 0.5625, 0.8312], ["Ta", 0.1044, 0.323, 0.8874], ["O", 0.0257, 0.5144, 0.6441], ["N", 0.5285, 0.8449, 0.6966], ["N", 0.8161, 0.6668, 0.6471], ["Ta", 0.3039, 0.0147, 0.9339], ["O", 0.9942, 0.8702, 0.6925], ["O", 0.3393, 0.7814, 0.7505], ["O", 0.1842, 0.8542, 0.9624], ["O", 0.5088, 0.9887, 0.642], ["O", 0.6758, 0.814, 0.746], ["Ta", 0.4763, 0.8359, 0.9379], ["Ta", 0.2778, 0.0789, 0.8044], ["O", 0.6841, 0.8521, 0.6438], ["O", 0.2865, 0.3732, 0.903], ["Ta", 0.6805, 0.4853, 0.6744], ["O", 0.6787, 0.744, 0.8178], ["N", 0.2916, 0.9983, 0.7072], ["Ta", 0.3259, 0.35, 0.671], ["N", 0.1643, 0.3391, 0.6452], ["N", 0.6217, 0.4899, 0.9121], ["O", 0.0258, 0.3594, 0.693], ["O", 0.8898, 0.8017, 0.7871], ["Ta", 0.1899, 0.8008, 0.7323], ["O", 0.7978, 0.3501, 0.7713], ["Ta", 0.3336, 0.5022, 0.9384], ["N", 0.885, 0.0766, 0.7894], ["O", 0.9976, 0.5221, 0.9638], ["N", 0.3279, 0.156, 0.9611], ["Ta", 0.9844, 0.1928, 0.6719]]}, "structure_after_r2scan": {"lattice_angstrom": [[9.228, 5.328, 0.0], [-9.228, 5.328, 0.0], [0.0, 0.0, 45.137]], "sites_fractional": [["Si", 0.0036, 0.5013, 0.6076], ["Si", 0.1667, 0.8349, 0.6073], ["Si", 0.9993, 0.0004, 0.6068], ["Si", 0.1655, 0.3329, 0.6066], ["Si", 0.3323, 0.6655, 0.6067], ["Si", 0.332, 0.1646, 0.6079], ["Si", 0.4983, 0.4959, 0.6068], ["Si", 0.6685, 0.8337, 0.6066], ["Si", 0.5005, 0.9974, 0.6059], ["Si", 0.6678, 0.3344, 0.6069], ["Si", 0.8317, 0.6642, 0.6084], ["Si", 0.833, 0.1671, 0.607], ["C", 0.1673, 0.6689, 0.5933], ["C", 0.334, 0.9994, 0.5935], ["C", 0.166, 0.166, 0.5932], ["C", 0.3334, 0.4991, 0.5932], ["C", 0.5005, 0.8306, 0.593], ["C", 0.4995, 0.331, 0.5932], ["C", 0.6654, 0.6647, 0.5939], ["C", 0.8337, 0.0002, 0.5927], ["C", 0.6663, 0.1671, 0.5934], ["C", 0.8358, 0.5007, 0.5939], ["C", 0.9983, 0.8323, 0.594], ["C", 0.9998, 0.3339, 0.5931], ["Si", 0.1666, 0.6672, 0.5515], ["Si", 0.3334, 1.0, 0.5515], ["Si", 0.1664, 0.1665, 0.5514], ["Si", 0.3334, 0.4997, 0.5514], ["Si", 0.4999, 0.8323, 0.5513], ["Si", 0.4995, 0.3324, 0.5515], ["Si", 0.6663, 0.6662, 0.5517], ["Si", 0.8336, 0.0001, 0.5512], ["Si", 0.6667, 0.1671, 0.5515], ["Si", 0.8341, 0.5004, 0.5518], ["Si", 0.9993, 0.8328, 0.5517], ["Si", 0.9998, 0.3333, 0.5514], ["C", 0.1667, 0.5, 0.5375], ["C", 0.3333, 0.8333, 0.5375], ["C", 0.1667, 1.0, 0.5375], ["C", 0.3333, 0.3333, 0.5375], ["C", 0.5, 0.6667, 0.5375], ["C", 0.5, 0.1667, 0.5375], ["C", 0.6667, 0.5, 0.5375], ["C", 0.8333, 0.8333, 0.5375], ["C", 0.6667, 1.0, 0.5375], ["C", 0.8333, 0.3333, 0.5375], ["C", 0.0, 0.6667, 0.5375], ["C", 0.0, 0.1667, 0.5375], ["Si", 0.1667, 0.5, 0.4956], ["Si", 0.3333, 0.8333, 0.4956], ["Si", 0.1667, 1.0, 0.4956], ["Si", 0.3333, 0.3333, 0.4956], ["Si", 0.5, 0.6667, 0.4956], ["Si", 0.5, 0.1667, 0.4956], ["Si", 0.6667, 0.5, 0.4956], ["Si", 0.8333, 0.8333, 0.4956], ["Si", 0.6667, 1.0, 0.4956], ["Si", 0.8333, 0.3333, 0.4956], ["Si", 0.0, 0.6667, 0.4956], ["Si", 0.0, 0.1667, 0.4956], ["C", 0.1667, 0.6667, 0.4816], ["C", 0.3333, 0.0, 0.4816], ["C", 0.1667, 0.1667, 0.4816], ["C", 0.3333, 0.5, 0.4816], ["C", 0.5, 0.8333, 0.4816], ["C", 0.5, 0.3333, 0.4816], ["C", 0.6667, 0.6667, 0.4816], ["C", 0.8333, 0.0, 0.4816], ["C", 0.6667, 0.1667, 0.4816], ["C", 0.8333, 0.5, 0.4816], ["C", 0.0, 0.8333, 0.4816], ["C", 0.0, 0.3333, 0.4816], ["Si", 0.1667, 0.6667, 0.4398], ["Si", 0.3333, 0.0, 0.4398], ["Si", 0.1667, 0.1667, 0.4398], ["Si", 0.3333, 0.5, 0.4398], ["Si", 0.5, 0.8333, 0.4398], ["Si", 0.5, 0.3333, 0.4398], ["Si", 0.6667, 0.6667, 0.4398], ["Si", 0.8333, 0.0, 0.4398], ["Si", 0.6667, 0.1667, 0.4398], ["Si", 0.8333, 0.5, 0.4398], ["Si", 0.0, 0.8333, 0.4398], ["Si", 0.0, 0.3333, 0.4398], ["C", 1.0, 0.5, 0.426], ["C", 0.1667, 0.8333, 0.426], ["C", 0.0, 0.0, 0.426], ["C", 0.1667, 0.3333, 0.426], ["C", 0.3333, 0.6667, 0.426], ["C", 0.3333, 0.1667, 0.426], ["C", 0.5, 0.5, 0.426], ["C", 0.6667, 0.8333, 0.426], ["C", 0.5, 1.0, 0.426], ["C", 0.6667, 0.3333, 0.426], ["C", 0.8333, 0.6667, 0.426], ["C", 0.8333, 0.1667, 0.426], ["Si", 1.0, 0.5, 0.384], ["Si", 0.1667, 0.8333, 0.384], ["Si", 0.0, 0.0, 0.384], ["Si", 0.1667, 0.3333, 0.384], ["Si", 0.3333, 0.6667, 0.384], ["Si", 0.3333, 0.1667, 0.384], ["Si", 0.5, 0.5, 0.384], ["Si", 0.6667, 0.8333, 0.384], ["Si", 0.5, 1.0, 0.384], ["Si", 0.6667, 0.3333, 0.384], ["Si", 0.8333, 0.6667, 0.384], ["Si", 0.8333, 0.1667, 0.384], ["C", 0.1667, 0.6667, 0.37], ["C", 0.3333, 0.0, 0.37], ["C", 0.1667, 0.1667, 0.37], ["C", 0.3333, 0.5, 0.37], ["C", 0.5, 0.8333, 0.37], ["C", 0.5, 0.3333, 0.37], ["C", 0.6667, 0.6667, 0.37], ["C", 0.8333, 0.0, 0.37], ["C", 0.6667, 0.1667, 0.37], ["C", 0.8333, 0.5, 0.37], ["C", 0.0, 0.8333, 0.37], ["C", 0.0, 0.3333, 0.37], ["H", 0.1667, 0.6667, 0.3463], ["H", 0.3333, 0.0, 0.3463], ["H", 0.1667, 0.1667, 0.3463], ["H", 0.3333, 0.5, 0.3463], ["H", 0.5, 0.8333, 0.3463], ["H", 0.5, 0.3333, 0.3463], ["H", 0.6667, 0.6667, 0.3463], ["H", 0.8333, 0.0, 0.3463], ["H", 0.6667, 0.1667, 0.3463], ["H", 0.8333, 0.5, 0.3463], ["H", 0.0, 0.8333, 0.3463], ["H", 0.0, 0.3333, 0.3463], ["Si", 0.9987, 0.5027, 0.0008], ["Si", 0.1693, 0.8369, 0.9986], ["Si", 0.999, 0.0004, 0.0004], ["Si", 0.1694, 0.3349, 0.0009], ["Si", 0.3318, 0.6654, 0.0004], ["Si", 0.3323, 0.1659, 0.9981], ["Si", 0.5006, 0.5027, 0.0011], ["Si", 0.6673, 0.8344, 0.9998], ["Si", 0.4976, 0.9995, 0.001], ["Si", 0.6656, 0.3334, 0.0008], ["Si", 0.8326, 0.6669, 0.9991], ["Si", 0.8318, 0.1644, 0.9997], ["C", 0.1663, 0.6684, 0.0134], ["C", 0.3333, 0.0014, 0.0141], ["C", 0.1663, 0.1668, 0.0134], ["C", 0.3338, 0.5008, 0.0149], ["C", 0.4995, 0.8334, 0.0139], ["C", 0.4988, 0.3342, 0.0133], ["C", 0.6668, 0.6681, 0.0141], ["C", 0.8331, 0.0002, 0.0145], ["C", 0.6662, 0.1664, 0.0136], ["C", 0.8322, 0.5001, 0.0141], ["C", 0.0011, 0.8341, 0.0129], ["C", 0.9996, 0.3341, 0.0127], ["Si", 0.1668, 0.6674, 0.0555], ["Si", 0.333, 0.0001, 0.0556], ["Si", 0.1667, 0.1663, 0.0555], ["Si", 0.3336, 0.5003, 0.0562], ["Si", 0.4999, 0.8331, 0.0558], ["Si", 0.4993, 0.3331, 0.0555], ["Si", 0.6667, 0.6671, 0.0558], ["Si", 0.833, 0.9997, 0.0559], ["Si", 0.6665, 0.1663, 0.0557], ["Si", 0.833, 0.5002, 0.0558], ["Si", 0.0003, 0.8334, 0.0552], ["Si", 0.9997, 0.3331, 0.0554], ["C", 0.1667, 0.5, 0.0696], ["C", 0.3333, 0.8333, 0.0696], ["C", 0.1667, 1.0, 0.0696], ["C", 0.3333, 0.3333, 0.0696], ["C", 0.5, 0.6667, 0.0696], ["C", 0.5, 0.1667, 0.0696], ["C", 0.6667, 0.5, 0.0696], ["C", 0.8333, 0.8333, 0.0696], ["C", 0.6667, 1.0, 0.0696], ["C", 0.8333, 0.3333, 0.0696], ["C", 0.0, 0.6667, 0.0696], ["C", 0.0, 0.1667, 0.0696], ["Si", 0.1667, 0.5, 0.1116], ["Si", 0.3333, 0.8333, 0.1116], ["Si", 0.1667, 1.0, 0.1116], ["Si", 0.3333, 0.3333, 0.1116], ["Si", 0.5, 0.6667, 0.1116], ["Si", 0.5, 0.1667, 0.1116], ["Si", 0.6667, 0.5, 0.1116], ["Si", 0.8333, 0.8333, 0.1116], ["Si", 0.6667, 1.0, 0.1116], ["Si", 0.8333, 0.3333, 0.1116], ["Si", 0.0, 0.6667, 0.1116], ["Si", 0.0, 0.1667, 0.1116], ["C", 0.1667, 0.6667, 0.1255], ["C", 0.3333, 0.0, 0.1255], ["C", 0.1667, 0.1667, 0.1255], ["C", 0.3333, 0.5, 0.1255], ["C", 0.5, 0.8333, 0.1255], ["C", 0.5, 0.3333, 0.1255], ["C", 0.6667, 0.6667, 0.1255], ["C", 0.8333, 0.0, 0.1255], ["C", 0.6667, 0.1667, 0.1255], ["C", 0.8333, 0.5, 0.1255], ["C", 0.0, 0.8333, 0.1255], ["C", 0.0, 0.3333, 0.1255], ["Si", 0.1667, 0.6667, 0.1674], ["Si", 0.3333, 0.0, 0.1674], ["Si", 0.1667, 0.1667, 0.1674], ["Si", 0.3333, 0.5, 0.1674], ["Si", 0.5, 0.8333, 0.1674], ["Si", 0.5, 0.3333, 0.1674], ["Si", 0.6667, 0.6667, 0.1674], ["Si", 0.8333, 0.0, 0.1674], ["Si", 0.6667, 0.1667, 0.1674], ["Si", 0.8333, 0.5, 0.1674], ["Si", 0.0, 0.8333, 0.1674], ["Si", 0.0, 0.3333, 0.1674], ["C", 1.0, 0.5, 0.1812], ["C", 0.1667, 0.8333, 0.1812], ["C", 0.0, 0.0, 0.1812], ["C", 0.1667, 0.3333, 0.1812], ["C", 0.3333, 0.6667, 0.1812], ["C", 0.3333, 0.1667, 0.1812], ["C", 0.5, 0.5, 0.1812], ["C", 0.6667, 0.8333, 0.1812], ["C", 0.5, 1.0, 0.1812], ["C", 0.6667, 0.3333, 0.1812], ["C", 0.8333, 0.6667, 0.1812], ["C", 0.8333, 0.1667, 0.1812], ["Si", 1.0, 0.5, 0.2231], ["Si", 0.1667, 0.8333, 0.2231], ["Si", 0.0, 0.0, 0.2231], ["Si", 0.1667, 0.3333, 0.2231], ["Si", 0.3333, 0.6667, 0.2231], ["Si", 0.3333, 0.1667, 0.2231], ["Si", 0.5, 0.5, 0.2231], ["Si", 0.6667, 0.8333, 0.2231], ["Si", 0.5, 1.0, 0.2231], ["Si", 0.6667, 0.3333, 0.2231], ["Si", 0.8333, 0.6667, 0.2231], ["Si", 0.8333, 0.1667, 0.2231], ["C", 0.1667, 0.6667, 0.2371], ["C", 0.3333, 0.0, 0.2371], ["C", 0.1667, 0.1667, 0.2371], ["C", 0.3333, 0.5, 0.2371], ["C", 0.5, 0.8333, 0.2371], ["C", 0.5, 0.3333, 0.2371], ["C", 0.6667, 0.6667, 0.2371], ["C", 0.8333, 0.0, 0.2371], ["C", 0.6667, 0.1667, 0.2371], ["C", 0.8333, 0.5, 0.2371], ["C", 0.0, 0.8333, 0.2371], ["C", 0.0, 0.3333, 0.2371], ["H", 0.1667, 0.6667, 0.2608], ["H", 0.3333, 0.0, 0.2608], ["H", 0.1667, 0.1667, 0.2608], ["H", 0.3333, 0.5, 0.2608], ["H", 0.5, 0.8333, 0.2608], ["H", 0.5, 0.3333, 0.2608], ["H", 0.6667, 0.6667, 0.2608], ["H", 0.8333, 0.0, 0.2608], ["H", 0.6667, 0.1667, 0.2608], ["H", 0.8333, 0.5, 0.2608], ["H", 0.0, 0.8333, 0.2608], ["H", 0.0, 0.3333, 0.2608], ["O", 0.9845, 0.0031, 0.9636], ["O", 0.1616, 0.7229, 0.8558], ["Ta", 0.766, 0.8584, 0.7821], ["O", 0.5636, 0.8493, 0.7946], ["N", 0.4888, 0.1133, 0.8056], ["O", 0.0149, 0.6853, 0.905], ["O", 0.4862, 0.9854, 0.964], ["O", 0.4317, 0.4884, 0.8118], ["Ta", 0.6336, 0.3232, 0.9238], ["O", 0.0569, 0.3723, 0.8105], ["O", 0.1616, 0.1707, 0.6899], ["N", 0.8055, 0.8387, 0.9085], ["N", 0.6736, 0.4869, 0.7795], ["Ta", 0.4585, 0.4033, 0.7734], ["O", 0.1706, 0.9746, 0.9023], ["O", 0.4637, 0.2719, 0.7456], ["O", 0.6221, 0.1448, 0.69], ["O", 0.4817, 0.1463, 0.9109], ["N", 0.2551, 0.9253, 0.773], ["O", 0.2873, 0.6543, 0.8137], ["N", 0.3387, 0.6604, 0.9622], ["O", 0.5075, 0.7251, 0.8597], ["O", 0.6619, 0.3263, 0.9646], ["Ta", 0.4516, 0.937, 0.774], ["Ta", 0.8447, 0.0047, 0.9389], ["N", 0.0114, 0.6548, 0.7467], ["O", 0.7827, 0.2285, 0.8257], ["N", 0.6626, 0.648, 0.6942], ["N", 0.6709, 0.8407, 0.961], ["N", 0.5529, 0.0692, 0.746], ["Ta", 0.8065, 0.6288, 0.8176], ["O", 0.6855, 0.4297, 0.8332], ["O", 0.2893, 0.2272, 0.7907], ["Ta", 0.9226, 0.1609, 0.8245], ["O", 0.1793, 0.9742, 0.8389], ["O", 0.6758, 0.3525, 0.6432], ["O", 0.1813, 0.6757, 0.6975], ["O", 0.9976, 1.0, 0.6442], ["N", 0.3118, 0.1563, 0.6458], ["Ta", 0.1786, 0.9956, 0.671], ["O", 0.1659, 0.8528, 0.6438], ["O", 0.4909, 0.6696, 0.9172], ["O", 0.4878, 0.3239, 0.6902], ["O", 0.9673, 0.1664, 0.9104], ["Ta", 0.515, 0.6711, 0.7142], ["Ta", 0.8214, 0.4954, 0.7479], ["O", 0.9526, 0.5712, 0.8118], ["Ta", 0.6856, 0.872, 0.8802], ["O", 0.8324, 0.0059, 0.6894], ["O", 0.3493, 0.8513, 0.9144], ["O", 0.9001, 0.7396, 0.8526], ["O", 0.0534, 0.4375, 0.8664], ["O", 0.1951, 0.3528, 0.9647], ["Ta", 0.6436, 0.9979, 0.6711], ["O", 0.49, 0.4752, 0.6434], ["N", 0.34, 0.5088, 0.6928], ["N", 0.817, 0.6609, 0.9618], ["N", 0.8004, 0.0064, 0.8525], ["Ta", 0.0882, 0.8317, 0.8709], ["N", 0.8358, 0.1611, 0.6448], ["O", 0.0918, 0.212, 0.8515], ["O", 0.6545, 0.9753, 0.911], ["O", 0.8264, 0.3701, 0.9109], ["O", 0.4964, 0.5145, 0.9637], ["Ta", 0.6884, 0.6605, 0.9351], ["O", 0.1532, 0.487, 0.9174], ["Ta", 0.6794, 0.2941, 0.8044], ["O", 0.3188, 0.6549, 0.6428], ["O", 0.4397, 0.5354, 0.7512], ["Ta", 0.4831, 0.1491, 0.7158], ["Ta", 0.0012, 0.5268, 0.9234], ["O", 0.8281, 0.1478, 0.9634], ["Ta", 0.1758, 0.534, 0.6719], ["N", 0.7692, 0.4525, 0.7079], ["Ta", 0.4726, 0.6742, 0.8203], ["Ta", 0.8155, 0.8095, 0.6726], ["Ta", 0.0962, 0.5412, 0.8293], ["Ta", 0.1076, 0.3079, 0.8869], ["O", 0.0257, 0.5093, 0.6437], ["N", 0.5325, 0.8364, 0.6962], ["N", 0.8153, 0.6618, 0.6468], ["Ta", 0.3049, 0.0084, 0.9342], ["O", 0.9919, 0.8621, 0.6922], ["O", 0.3423, 0.7613, 0.749], ["O", 0.1842, 0.8481, 0.9624], ["O", 0.5103, 0.9844, 0.6418], ["O", 0.6813, 0.8005, 0.7456], ["Ta", 0.4756, 0.8299, 0.9383], ["Ta", 0.2867, 0.0599, 0.8036], ["O", 0.6836, 0.8469, 0.6434], ["O", 0.2899, 0.3658, 0.9033], ["Ta", 0.6804, 0.4778, 0.674], ["O", 0.6809, 0.7201, 0.8173], ["N", 0.2916, 0.9876, 0.7062], ["Ta", 0.3277, 0.3431, 0.671], ["N", 0.1661, 0.3355, 0.6452], ["N", 0.6208, 0.4825, 0.9124], ["O", 0.0257, 0.3528, 0.6927], ["O", 0.8891, 0.7749, 0.7865], ["Ta", 0.1943, 0.7894, 0.732], ["O", 0.7975, 0.3296, 0.7692], ["Ta", 0.3321, 0.4941, 0.9384], ["N", 0.8951, 0.0559, 0.7896], ["O", 0.9949, 0.5132, 0.9642], ["N", 0.326, 0.1508, 0.9606], ["Ta", 0.9863, 0.1873, 0.6716]]}, "definitions": "The barrier for holes is the channel's valence edge less the insulator's, and that for electrons is the insulator's conduction edge less the channel's. By our own rule, the glass's valence edge passes over one filled level for every 20 anions, which in oxides usually puts it 0.2 to 0.7 eV under the highest, and with nitrogen can put it further. Its conduction edge passes over up to as many empty levels that are spread over fewer than ten atoms.", "run_times": ["r²SCAN and HSE06 on the channel's crystal (8 atoms): 8 s on 16 vCPUs (Intel Xeon).", "melt, quench and vibrations of the glass with PET-MAD, 6 runs (98 atoms): 1,614 to 2,679 s each on 4 vCPUs (AMD EPYC).", "r²SCAN relaxation of the glass in the DFT code, 6 runs (98 atoms): 198 to 735 s each on 16 vCPUs (AMD EPYC, Intel Xeon).", "levels of the glass in the DFT code, once with HSE06 and twice with dielectric-dependent PBE0, 6 runs (98 atoms): 195 to 745 s each on 16 vCPUs (AMD EPYC, Intel Xeon).", "melt and quench of the insulator on the channel with PET-MAD, 10 runs (274 atoms): 684 to 1,624 s each on 16 vCPUs (AMD EPYC, Intel Xeon).", "r²SCAN relaxation of the stack in the DFT code, 10 runs (370 atoms): 190 to 437 s each on 16 vCPUs (AMD EPYC, Intel Xeon)."]}